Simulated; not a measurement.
{"formula": "Ta8Cr", "space_group": "I4/mmm", "property": "magnetic moments under pressure", "method": {"name": "r²SCAN, from cells of slightly less and more volume with the shape and atoms relaxed, at 0 K", "program": "dft", "known_error": "In our tests of r²SCAN on three strongly magnetic metals, the net moment's fall with pressure was within 12% of the measured one in two of them, but three times too small in YFe₂, and in 29 crystals whose d ln m/d ln V was 1 or more, another meta-GGA found no magnetic order in half, and typically differed by a factor of two in the rest."}, "notes": ["The values leave out spin–orbit coupling.", "The remaining notes are on the crystal's structure and ground state.", "r²SCAN puts the magnetic metals Cr, Fe and Co too low in energy beside many of their compounds, so one that has been made can seem unstable, most of all where that element is among its competing phases.", "r²SCAN can give a metal moments that are too large, or that the real one lacks, and can choose the wrong order."], "caution": "Some of these results are doubtful; see the notes after them.", "structure": {"cell": {"a": 9.789, "c": 3.28}, "sites": [["Ta", "8h", 0.3377, 0.3377, 0], ["Ta", "8i", 0.3318, 0, 0], ["Cr", "2a", 0, 0, 0]], "relaxed_in": "r²SCAN", "starting_structure": "a calculated one from the Alexandria database"}, "values": {"log_moment_slope_with_log_volume": null, "hydrostatic_bulk_modulus_GPa": 159}, "ground_state": {"method": "r²SCAN", "program": "dft", "energy_above_hull_meV_per_atom": 62, "magnetic_order": "antiferromagnetic"}, "notes_on_the_results": {"notes": ["With 2% less and more volume (steps of 0.02 in ln V), and the shape and atoms relaxed, in the same magnetic order, the pressure changes by +3.26 and −3.10 GPa, which is a bulk modulus of 159 GPa. Each 1% of volume changes a by 0.21% and c by 0.58%.", "The integral of the spin density's size, which is 0.33 μB per atom, changes by −36.97% when squeezed and by +22.14% when stretched. Those make no single slope, as where the spin state changes. The squeezed side alone gives a d ln m/d ln V of 18.48 and the stretched side 11.07, and neither counts as a result.", "Its elastic constants didn't settle whether the structure is mechanically stable, and these results are for it with its symmetry kept.", "The remaining notes are on the crystal's structure and ground state.", "In its magnetic order, a distortion shifts atoms by up to 0.04 Å, which is averaged out in the structure that is given."]}, "run_times": {"this_property": ["r²SCAN relaxation in a fixed cell, 7 runs (36 atoms, 144 k-points, spin-polarised): from 2.6 min (3 steps) to 9.5 min (4 steps) on 16 vCPUs (Intel Xeon), summing to 39 min."]}}